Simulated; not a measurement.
{"formula": "VCoPdPt", "space_group": "I-4m2", "property": "plasma frequency and Fermi velocity", "method": {"name": "r²SCAN", "program": "The DFT code and BoltzTraP2 26.3.1", "known_error": "In our tests on 28 metals, its plasma frequencies missed the measured ones by 13% in the median and were mostly too high, most of all in the magnets Fe and FeSn, at 1.7 and 2.6 times the measured."}, "notes": ["BoltzTraP2 interpolated the bands from 301 irreducible k-points. The sums over the Fermi surface are at 300 K, without spin–orbit coupling. The plasma frequency is Drude's, unscreened. All electrons are taken to have one mean free path λ, which isn't calculated. Correlations that make electrons heavier are left out.", "These are the figures of the magnetic order that is given, and can change much with that order.", "The remaining notes are on the crystal's structure and ground state.", "r²SCAN puts the magnetic metals Cr, Fe and Co too low in energy beside many of their compounds, so one that has been made can seem unstable, most of all where that element is among its competing phases.", "r²SCAN can give a metal moments that are too large, or that the real one lacks, and can choose the wrong order."], "structure": {"cell": {"a": 3.802, "c": 7.595}, "sites": [["V", "2a", 0, 0, 0], ["Co", "2c", 0, 0.5, 0.25], ["Pd", "2b", 0, 0, 0.5], ["Pt", "2d", 0, 0.5, 0.75]], "relaxed_in": "r²SCAN", "starting_structure": "a calculated one from the Alexandria database"}, "values": {"plasma_frequency_eV": 3.9, "rms_fermi_velocity_1e5_m_per_s": 3.99, "resistivity_times_mean_free_path_1e-16_ohm_m2": 14.6, "lowest_plasma_frequency_eV": 3.9, "highest_plasma_frequency_eV": 3.91, "resistivity_times_mean_free_path_along_best_axis_1e-16_ohm_m2": 13.8, "resistivity_times_mean_free_path_along_worst_axis_1e-16_ohm_m2": 16.7, "spin_polarisation_of_current_percent": 19}, "ground_state": {"method": "r²SCAN", "program": "dft", "energy_above_hull_meV_per_atom": 83, "magnetic_order": "ferrimagnetic"}, "notes_on_the_results": {"notes": ["The plasma frequency is 3.90 eV in the ab plane and 3.91 along c, with a root mean square of 3.90.", "The resistivity times λ is 13.8 × 10⁻¹⁶ Ω m² in the ab plane and 16.7 along c, with a harmonic mean of 14.6.", "The mean plasma frequency is 3.01 eV for the majority spin and 2.48 eV for the minority spin, which add in squares. In these sums the two spins have 0.14 and 0.36 states per eV and atom, with root-mean-square velocities of 5.82 and 2.98 × 10⁵ m/s. With one relaxation time, the current's spin polarisation is 19%, in favour of the majority spin."]}, "run_times": {"this_property": ["r²SCAN single point with band energies, 3 runs (4 atoms, 3,888 k-points, spin-polarised): from 15 s (bands at 320 k-points) to 17 s (bands at 301 k-points) on 16 vCPUs, summing to 49 s.", "BoltzTraP2, band interpolation and Boltzmann transport, 2 runs (4 atoms): 14 s (9 bands, 163 irreducible k-points) and 15 s (10 bands, 301 irreducible k-points) on 4 vCPUs (AMD EPYC).", "Together these used 15 vCPU-minutes."]}}